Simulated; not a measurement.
{"formula": "CaAuScTe3", "space_group": "P2_1/m", "property": "electronic permittivity and Born charges", "method": {"name": "HSE06 perturbation theory, with the ions held, on the structure from r²SCAN+rVV10", "program": "dft", "known_error": "In our tests of HSE06 on 19 crystals without moments, the electronic permittivity was typically 2% from the measured one, and at worst 35% too low."}, "notes": ["The structure's stability wasn't tested in HSE06.", "The remaining notes are on the crystal's structure and ground state.", "The ground state's two gaps alone don't show whether spin–orbit coupling has inverted the bands.", "Without spin–orbit coupling, a narrow gap in r²SCAN+rVV10 of a compound of Sb, Te, Hg or Tl can be too wide as well as too narrow."], "caution": "Some of these results are doubtful; see the notes after them.", "structure": {"cell": {"a": 8.106, "b": 4.165, "c": 9.969, "beta": 103.43}, "sites": [["Ca", "2e", 0.2106, 0.25, 0.2807], ["Au", "2e", 0.0911, 0.25, 0.588], ["Sc", "2e", 0.6794, 0.25, 0.1732], ["Te", "2e", 0.0784, 0.25, 0.8592], ["Te", "2e", 0.5818, 0.25, 0.8624], ["Te", "2e", 0.7008, 0.25, 0.4691]], "relaxed_in": "r²SCAN+rVV10", "starting_structure": "a calculated one from the Open Quantum Materials Database"}, "values": {"electronic_permittivity": null, "refractive_index": null, "principal_refractive_indices": null, "birefringence": null, "reflectance_below_the_gap": null, "electronic_polarisability_Å3_per_formula_unit": null, "electronic_permittivity_tensor": null, "born_charges_e": null}, "ground_state": {"method": "r²SCAN+rVV10", "program": "dft", "energy_above_hull_meV_per_atom": 40, "magnetic_order": "none"}, "notes_on_the_results": {"notes": ["The numbers that follow are only as calculated, and are too unsure to count as results. The response to a field didn't converge with the k-points of our usual mesh, and no finer one was run.", "Electronic permittivity ε∞, with the ions held: 10.32 along b, and from 8.96 to 9.91 in the plane of a and c, with a mean of 9.73. Well below the gap and above the vibrations, the mean gives a refractive index of 3.120, and the birefringence is 0.220.", "Born charges in e, as means over directions: Ca +2.97 (principal values +2.67, +2.85 and +3.40), Au +0.86 (principal values +0.44, +1.00 and +1.15), Sc +3.50 (principal values +1.94, +4.13 and +4.43), Te1 −2.28 (principal values −2.97, −2.29 and −1.60), Te2 −2.55 (principal values −3.03, −2.44 and −2.19), Te3 −2.50 (principal values −3.11, −2.44 and −1.95).", "Where the gap without exact exchange is narrow or closed, as it is here, HSE06's electronic permittivity can be far off.", "Spin–orbit coupling more than halves the gap in r²SCAN+rVV10, so these values, which leave it out, may be far off."]}, "run_times": {"this_property": ["HSE06 single point (12 atoms, 30 k-points): 25 s on 16 vCPUs (Intel Xeon).", "HSE06 DFPT permittivity and Born charges with their ground state (12 atoms, 30 k-points): 15 min on 32 vCPUs (AMD EPYC).", "Together these used 8.2 vCPU-hours."]}}